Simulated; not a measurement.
{"formula": "ScFe3Rh4", "space_group": "P4/mmm", "property": "orbital make-up of the electronic states", "method": {"name": "r²SCAN, with Löwdin's projections of the states", "program": "our DFT code", "known_error": "In our tests on 61 crystals, our DFT code and VASP agreed within 0.05 eV on a centre and 1 point on a share nine times in ten, but another choice of orbitals often changes a share by 10 to 60% of itself, and typically moves a centre by 0.1 eV, or by 0.3 for an early metal's d and 0.7 for a metal's p."}, "notes": ["Our DFT code projects the states on free atoms' orbitals, made orthogonal by Löwdin's method, and our own script averages over energy, so counts and shares are approximate.", "A shell's centre is the mean energy of the middle 80% of its filled states, over all its element's atoms, and its marks are the means around their 10% and 90% points. Its count includes its share of the bonds, so a formally empty shell has one too.", "Energies are from the Fermi level, and states are counted down to −12 eV, or −17 for Sc 3d. A shell may have gaps between its marks, so its centre is a mean and needn't be a level. Weight in a distant band can pull a mark far out, and the centre too.", "Densities of states are of both spins, and are converged to about 5%, except beside narrow peaks and in dips. Those at the Fermi level are averaged over about 0.1 eV, so beside a steep edge they take in its tail.", "The rest of the states lies in shells that aren't named, such as most elements' outer s, or in no orbital, as between the atoms. Most metals' empty p shells aren't projected on, so their neighbours' counts and shares take in part of that weight.", "The d shell of Sc is wide enough to take in part of the neighbours' states, so its weight in the filled states and at the Fermi level can be too high.", "The remaining notes are on the crystal's structure and ground state.", "r²SCAN puts the magnetic metals Cr, Fe and Co too low in energy beside many of their compounds, so one that has been made can seem unstable, most of all where that element is among its competing phases.", "r²SCAN can give a metal moments that are too large, or that the real one lacks, and can choose the wrong order."], "caution": "The crystal's structure or ground state is in some doubt; see the notes after the results.", "structure": {"cell": {"a": 4.304, "c": 6.095}, "sites": [["Sc", "1a", 0, 0, 0], ["Fe", "1b", 0, 0, 0.5], ["Fe", "1c", 0.5, 0.5, 0], ["Fe", "1d", 0.5, 0.5, 0.5], ["Rh", "4i", 0, 0.5, 0.2602]], "relaxed_in": "r²SCAN", "starting_structure": "a calculated one from the Alexandria database"}, "values": {"filled_shells": {"Sc 3d": {"electrons_per_atom": 1.9, "centre_eV": -3.19, "lower_mark_eV": -5.4, "upper_mark_eV": -1.0}, "Fe 3d": {"electrons_per_atom": 6.4, "centre_eV": -4.14, "lower_mark_eV": -5.8, "upper_mark_eV": -1.7}, "Rh 4d": {"electrons_per_atom": 8.4, "centre_eV": -3.26, "lower_mark_eV": -5.3, "upper_mark_eV": -1.7}}, "states_at_the_fermi_level_per_eV_per_atom": 0.67, "mean_states_per_eV_per_atom_in_ranges_from_the_fermi_level": {"−1.5 to 0 eV": 0.41, "−0.3 to 0 eV": 0.41, "0 to 0.3 eV": 1.09, "0 to 1.5 eV": 1.21}, "shares_at_the_fermi_level_percent": {"Fe 3d": 63, "Rh 4d": 21, "Sc 3d": 6, "the rest": 10}, "states_at_the_fermi_level_per_eV_per_atom_of_its_element": {"Sc 3d": 0.3, "Fe 3d": 1.13, "Rh 4d": 0.28}}, "ground_state": {"method": "r²SCAN", "program": "our DFT code", "energy_above_hull_meV_per_atom": 30, "magnetic_order": "ferromagnetic"}, "notes_on_the_results": {"notes": ["Within 1.5 eV of the Fermi level the density of states, per eV and atom and averaged over about 0.1 eV, is highest (1.55) at +0.40 eV. Within 1.5 eV of the Fermi level it is lowest (0.18) at −0.50 eV.", "The remaining notes are on the crystal's structure and ground state.", "The ground state leaves out spin–orbit coupling, which is strong on Rh, and can change or remove the moments, and with them the order and any gap."]}, "run_times": {"this_property": ["Our DFT code, r²SCAN single point with density of states (8 atoms, 384 k-points, 2,475-point k-mesh for the density of states, spin-polarised): 32 s on 16 vCPUs (AMD EPYC)."]}}